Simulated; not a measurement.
{"formula": "NaTlInCl6", "space_group": "P-31c", "property": "relaxed structure and formation energy", "method": {"name": "r²SCAN+rVV10", "program": "our DFT code"}, "notes": ["A learned potential took the relaxation's first steps, and DFT finished it. No distortion of lower symmetry was looked for, except any that an order of spins or orbitals brings, so the crystal may be unstable against one.", "The values with spin–orbit coupling rest on a further run, with no atom moved and the spins started along c. All the others leave it out. In our tests on six compounds, our DFT code and VASP differed by 0.01 eV per atom on average in the coupling's effect on the formation energy.", "The hull is built from a list of measured and predicted phases of these elements, in the same method. Most of those were relaxed by a learned potential and then loosely by DFT, which in a few left the potential's cell as it was.", "Without spin–orbit coupling, which lowers free atoms of Tl, Pb, Bi and Po, the cohesive energy is too high.", "The formation energy is relative to bcc Na, hcp Tl, fcc In and Cl₂ molecules.", "Our list of phases has no other structure of this formula, so none was compared.", "r²SCAN+rVV10 can choose the wrong magnetic order, or give one to a crystal that really has none."], "caution": "Some of these results are doubtful; see the notes after them.", "structure": {"cell": {"a": 6.833, "c": 11.849}, "sites": [["Na", "2b", 0, 0, 0], ["Tl", "2c", "1/3", "2/3", 0.25], ["In", "2d", "2/3", "1/3", 0.25], ["Cl", "12i", 0.0334, 0.3644, 0.6256]], "relaxed_in": "r²SCAN+rVV10", "before_relaxation": {"source": "a calculated one from the Alexandria database", "space_group": "P-31c", "cell": {"a": 6.98, "c": 12.351}, "sites": [["Na", "2b", 0, 0, 0], ["Tl", "2c", "1/3", "2/3", 0.25], ["In", "2d", "2/3", "1/3", 0.25], ["Cl", "12i", 0.0343, 0.369, 0.6291]]}}, "values": {"formation_energy_eV_per_atom": -1.406, "energy_above_hull_meV_per_atom": 75, "cohesive_energy_eV_per_atom": 2.96, "band_gap_eV": 0.36, "gap_is_direct": false, "least_direct_gap_eV": 0.48, "density_g_per_cm3": 3.85, "volume_Å3_per_atom": 26.62, "magnetic_order": "antiferromagnetic", "kind_of_order_is_decided_in_this_method": false, "net_moment_μB_per_formula_unit": 0.0, "formation_energy_with_spin_orbit_eV_per_atom": -1.39, "band_gap_with_spin_orbit_eV": 0.36, "dimensions_of_bonding": 3, "is_polar": false, "nearest_neighbours_Å": {"In–Cl": 2.53, "Na–Cl": 2.81, "Tl–Cl": 2.82}, "neighbours": {"Na": "6 Cl at 2.81 Å [NaCl₆ octahedron, angles 85 to 95°]", "Tl": "6 Cl at 2.82 Å [TlCl₆ octahedron, angles 79 to 95°]", "In": "6 Cl at 2.53 Å [InCl₆ octahedron]", "Cl": "1 In at 2.53 Å, 1 Na at 2.81 Å and 1 Tl at 2.82 Å"}, "shortest_distances_of_other_pairs_Å": {"Tl–In": 3.95}, "lowest_mixture_of_other_formulas": [{"formula": "Na3InCl6", "space_group": "P-31c", "share_of_atoms": 0.278, "formation_energy_eV_per_atom": -1.877, "structure_is_from": "the Materials Project"}, {"formula": "NaTl2InCl6", "space_group": "P2_1/c", "share_of_atoms": 0.278, "formation_energy_eV_per_atom": -1.532, "structure_is_from": "Alexandria"}, {"formula": "InCl3", "space_group": "C2/m", "share_of_atoms": 0.222, "formation_energy_eV_per_atom": -1.461, "structure_is_by_analogy": true}, {"formula": "TlCl3", "space_group": "C2/m", "share_of_atoms": 0.222, "formation_energy_eV_per_atom": -0.939, "structure_is_from": "the Materials Project"}], "energy_above_that_mixture_meV_per_atom": 75}, "notes_on_the_results": {"notes": ["Through its 6 Cl, Na shares corners with 6 Tl and 6 In. Through its 6 Cl, Tl shares edges with 3 In, and corners with 6 Na. Through its 6 Cl, In shares edges with 3 Tl, and corners with 6 Na.", "The magnetic order is undecided, since the lowest states are too close to rank with confidence.", "The gap depends on the order: in r²SCAN+rVV10 and on the same k-points, another state, with a net moment of 1.0 μB per formula unit, has a gap that is 0.15 eV narrower.", "The band gap is indirect, from a point near k = (0.38, 0, 0) to Γ. The least direct gap lies at A. Here k is in the reciprocal axes of the conventional cell.", "Spin–orbit coupling changes the gap by at most a third, and on average narrows the direct gaps by under a third of the least one, so the bands are taken not to be inverted by it.", "In r²SCAN+rVV10, a gap as narrow as this crystal's is often half the real one, or less.", "By the formula's charges, its Tl has a partly filled s shell, so in the real crystal those ions may split into two valences, and have no moments. In our tests the lowest forms of BaBiO₃, SrBiO₃ and BiO₂ had two Bi sites and no moments."], "on_the_method": {"known_error": "On compounds with a large volume per atom in our tests, it missed measured formation enthalpies by 0.06 eV per atom and volumes by 1.7% on average. Its competing phases and elements may have used any of our builds. Put on one zero, their energies agreed within 0.13 meV per atom in nine of ten, but about one magnetic run in fifty ended in another state."}}, "run_times": {"relaxation_and_ground_state": ["The learned potential PET-MAD, first guess at the structure, which DFT may not use (18 atoms): 11 s on 4 vCPUs (AMD EPYC).", "Our DFT code, r²SCAN+rVV10 single point, 2 runs (18 atoms): 6 s (48 k-points, light settings) and 12 s (32 k-points, spin-polarised) on 4 vCPUs (AMD EPYC).", "Our DFT code, r²SCAN+rVV10 single point, 9 runs (spin-polarised): from 5 s (18 atoms, 48 k-points, light settings) to 57 s (36 atoms, 32 k-points, light settings) on 16 vCPUs, summing to 3.2 min.", "Our DFT code, r²SCAN+rVV10 relaxation (18 atoms, 48 k-points, spin-polarised, 6 steps): 15 s on 16 vCPUs (Intel Xeon).", "Our DFT code, r²SCAN+rVV10 single point with band energies, 3 runs (18 atoms, spin-polarised): from 13 s (48 k-points, bands at 11 k-points) to 32 s (96 k-points, bands at 24 k-points) on 16 vCPUs (Intel Xeon), summing to 72 s.", "Our DFT code, r²SCAN+rVV10+SOC single point with band energies, 2 runs (18 atoms, 48 k-points): 22 s (with a search for the band edges over many further k-points) and 32 s (bands at 11 k-points) on 16 vCPUs.", "Together these used 91 vCPU-minutes."]}}